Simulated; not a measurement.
{"fragment": "N2O", "formula": "N2O", "face": "Ni(111)", "about": "Part of a network of reactions for the thermal atomic layer deposition of Ni on itself. The slab was cut from the crystal at rev-vdW-DF2's lattice (a = 3.497 Å), and is 6.1 Å thick, with its lowest 50% of atoms held. It's a magnet in rev-vdW-DF2, with up to 0.7 μB on an atom, and the learned potentials that proposed its structures take no spin. In rev-vdW-DF2's tests of this slab with Cl, CO and an adatom, a finer k-mesh than the energies' moved an energy of adsorption by up to 0.01 eV (0.8%), a wider cell (where the site was the same) by 0.007 eV (0.4%), and more held layers by 0.01 eV (0.6%), where the percentages are of those energies' mean size. r²SCAN+rVV10 makes the clean slab a stronger magnet than rev-vdW-DF2 does (0.81 μB an atom against 0.65), and can stand apart on it: counted from CH₄ and H₂, it puts a C atom 0.48 eV higher, against at most 0.13 on the pure metals without spin.", "method": "Plane-wave PAW DFT. rev-vdW-DF2 made the structures and vibrations, from starts that learned potentials proposed, and r²SCAN+rVV10, optB88-vdW and RPBE are single points on those structures. optB88-vdW is close kin to rev-vdW-DF2, so their agreement shows little, and RPBE has no dispersion, so it binds large fragments too weakly. A star marks what is adsorbed. Each fragment is alone in its cell on a clean face, where a film that grows is crowded and rough. Energies are electronic, with no zero-point energy unless they say so. The slab is Ni64, with its lowest 32 atoms held, in a cell of 0.85 nm² by 22.5 Å, with a dipole correction. Its k-mesh is 2×2 shifted for structures and 3×3 shifted for energies, which are extrapolated from a Gaussian smearing of 0.2 eV. Each energy had a search for lower electronic states. rev-vdW-DF2's also tested for a magnet, and the other methods have spin only where it found one. Free molecules and solids were relaxed in rev-vdW-DF2 too, in cells and meshes of their own, and each method has one cutoff for them and the slab. Atoms count as bonded within 1.22 times the sum of their covalent radii plus 0.1 Å, and hollows of different stacking aren't told apart. Wavenumbers are with the slab held still, so by the reduced mass the stretch of a bond to one of its atoms is too low, by up to about half where that atom is much the lighter.", "search": "The learned potential PET-MAD relaxed 112 starts, which were made by bringing the free molecule down onto the face, and as that could put its centre on the slab, 48 more that were docked. It then tried 64 changes to the lowest. Another learned potential relaxed 144 more starts. DFT relaxed 5 of the proposed structures.", "known_errors": ["Against 9 binding energies of H, O and small molecules on Ru, Rh and Ir, derived from measurements, the mean absolute error was 0.33 eV (29% of the mean size) in rev-vdW-DF2, 0.49 (43%) in r²SCAN+rVV10, 0.33 (29%) in optB88-vdW and 0.29 (25%) in RPBE. In rev-vdW-DF2, all of them were too strong. RPBE's error is mostly that of NH₃ and two alkanes, which it binds too weakly or not at all. In rev-vdW-DF2, 7 differences between them of over 0.2 eV (0.61 on average) were 25% off, and 100% had the right sign. So rev-vdW-DF2 missed our pass mark (0.2 eV and 25%, with differences under 50% off and 85% right in sign). Trends between faces are barely tested. No measured case had a halogen, a precursor or a large ligand, or was on Mo or a compound.", "A random 75 early fragments were searched again, about three times as hard and from another seed. In rev-vdW-DF2 that found a state over 0.1 eV lower (3% of a mean formation energy) in 6 of them, by at most 0.8 eV. The larger ones among them had had about 50 to 65 starts on PET-MAD, where later ones have 112."], "adsorption_energy_eV": {"reaction": "N2O(g) → N2O*", "rev-vdW-DF2": -0.61, "r²SCAN+rVV10": -0.96, "optB88-vdW": -0.61, "RPBE": 0.42, "range": "1.38 eV, 212% of their mean size (0.35 eV without RPBE)", "signs": "differ, but only by RPBE's"}, "formation_energy_eV": {"reaction": "2 NH3(g) + H2O(g) → N2O* + 4 H2(g)", "rev-vdW-DF2": 3.78, "r²SCAN+rVV10": 3.92, "optB88-vdW": 3.68, "RPBE": 4.79, "range": "1.11 eV, 27% of their mean size (0.24 eV without RPBE)", "signs": "agree"}, "desorption": {"about": "Whole, by detailed balance with an ideal gas, assuming that every collision sticks with no barrier, on 15 sites a nm². It may react sooner. The adsorbate's atoms vibrate harmonically on a rigid slab, with imaginary modes and those under 50 cm⁻¹ raised to that, which understates the entropy of what is loosely bound.", "°C": [200, 300, 400], "rev-vdW-DF2_zero_point_change_on_adsorbing_eV": -0.03, "free_energy_of_adsorption_at_10_Pa_eV": {"rev-vdW-DF2": [0.57, 0.82, 1.07], "r²SCAN+rVV10": [0.22, 0.47, 0.72], "optB88-vdW": [0.57, 0.82, 1.07]}, "log10_rate_constant_per_s": {"rev-vdW-DF2": [10.2, 11.3, 12.0], "r²SCAN+rVV10": [6.4, 8.2, 9.4], "optB88-vdW": [10.1, 11.2, 12.0], "range": [3.8, 3.1, 2.6]}, "unbound_at_this_structure_or_too_weakly_bound_for_a_rate_in": ["RPBE"]}, "in_rev-vdW-DF2": {"bonded": "N to 3 Ni; N to 1 Ni; O to 1 Ni", "bonds_to_the_slab_Å": {"N1–Ni(s)": [1.83, 1.88, 2.0], "N2–Ni(s)": [2.04], "O3–Ni(s)": [1.93]}, "own_bonds_Å": {"N1–N2": 1.32, "N2–O3": 1.34}, "bader_charge_e": -1.04, "bader_charges_e": {"N1": -0.57, "N2": 0.09, "O3": -0.56}, "work_function_eV": {"clean": 5.33, "with_it": 5.76}, "d_band_centre_of_the_bonded_atoms_when_clean_eV": -1.46, "moment_of_the_cell_μB": {"clean": 41.45, "with_it": 40.98}, "largest_move_of_a_slab_atom_Å": 0.15, "wavenumbers_cm-1": "129 206 229 303 373 436 699 853 1003", "poses_and_their_eV_above_it_on_the_structures_mesh": [["N to 3 Ni; N to 1 Ni; O to 1 Ni", 0.0], ["N to 3 Ni; O to 1 Ni", 0.01], ["N to 3 Ni; O to 1 Ni", 0.05], ["N to 3 Ni; N to 1 Ni; O to 1 Ni", 0.09]], "structure_Å": "N1 0.00 0.00 1.21; N2 -1.07 0.27 1.93; O3 -2.00 -0.69 1.94; Ni(s) 0.08 -1.36 -0.01; Ni(s) -1.27 0.97 0.02; Ni(s) 1.26 0.88 0.14; Ni(s) -2.45 -1.27 0.15"}, "run_times": ["a search for a fragment's poses with the learned potential PET-MAD (67 atoms): 602 s on 16 vCPUs (AMD EPYC).", "relaxations with a learned potential, and not DFT (67 atoms): 18 s on one shared H100.", "rev-vdW-DF2 relaxation of a slab, 6 runs (64 to 67 atoms): 78 to 240 s each on 16 vCPUs (AMD EPYC, Intel Xeon).", "rev-vdW-DF2 single point on a slab, with a search for lower electronic states, 4 runs (64 to 67 atoms): 145 to 307 s each on 16 vCPUs (AMD EPYC, Intel Xeon).", "r²SCAN+rVV10 single point on a slab, with a search for lower electronic states, 2 runs (64 to 67 atoms): 550 to 815 s each on 16 vCPUs (Intel Xeon).", "optB88-vdW single point on a slab, with a search for lower electronic states, 2 runs (64 to 67 atoms): 158 to 606 s each on 16 vCPUs (AMD EPYC, Intel Xeon).", "RPBE single point on a slab, with a search for lower electronic states, 2 runs (64 to 67 atoms): 114 to 316 s each on 16 vCPUs (AMD EPYC, Intel Xeon).", "rev-vdW-DF2 force constants of an adsorbate by finite differences in the DFT code (67 atoms): 380 s on 16 vCPUs (AMD EPYC)."]}